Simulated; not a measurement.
{"formula": "K2TlCrBr6", "space_group": "P2_1/c", "property": "band gap", "method": {"name": "HSE06, without phonons or spin–orbit coupling, but for the values that name the coupling", "program": "dft", "known_error": "In our tests on 44 magnetic insulators of 3d metals, HSE06 missed the measured gap, mostly an edge of absorption, by 0.7 eV on average, and was usually too wide."}, "notes": ["Whether the gap is direct is judged in the zone of the magnetic cell, which is twice as large as the crystal's primitive cell and folds its bands.", "Excitations within a partly filled d shell can absorb light far below this gap.", "That is with the moments along c, and is only an estimate, since a magnet's band edges may be other states in the two methods.", "The remaining notes are on the crystal's structure and ground state.", "r²SCAN+U+rVV10 can choose the wrong magnetic order, or give one to a crystal that really has none."], "values": {"band_gap_eV": 2.58, "gap_type": "indirect, but nearly direct", "least_direct_gap_eV": 2.61, "band_gap_with_spin_orbit_eV": 2.53, "sizes_of_the_largest_moments_within_atomic_spheres_μB": {"Cr": 2.95}}, "structure": {"cell": {"a": 7.303, "b": 8.064, "c": 13.129, "beta": 124.89}, "sites": [["K", "4e", 0.2939, 0.093, 0.7546], ["Tl", "2a", 0, 0, 0], ["Cr", "2d", 0.5, 0, 0.5], ["Br", "4e", 0.1613, 0.0345, 0.2801], ["Br", "4e", 0.2621, 0.6565, 0.0516], ["Br", "4e", 0.4118, 0.2262, 0.0592]], "relaxed_in": "r²SCAN+U+rVV10 (U = 1 eV on Cr)", "starting_structure": "a calculated one from the Alexandria database"}, "ground_state": {"method": "r²SCAN+U+rVV10", "program": "dft", "energy_above_hull_meV_per_atom": 21, "band_gap_eV": 1.84, "band_gap_with_spin_orbit_eV": 1.79, "magnetic_order": "antiferromagnetic"}, "notes_on_the_results": {"notes": ["The gap with spin–orbit coupling is HSE06's, less the 0.05 eV that the coupling takes from the gap in r²SCAN+U+rVV10 on this structure."]}, "run_times": {"this_property": ["HSE06 single point with band energies (40 atoms, 6 k-points, bands at 7 k-points, spin-polarised): 2.3 min on 32 vCPUs (Intel Xeon)."]}}